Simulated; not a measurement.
{"formula": "KOsBr6", "space_group": "C2/c", "property": "effective masses", "method": {"name": "r²SCAN+rVV10 without spin–orbit coupling or phonons, as the bare bands' conductivity masses, averaged over each edge's carriers at 300 K", "program": "The DFT code and BoltzTraP2 26.3.1", "known_error": "We have no test on magnets or on bands as narrow as its holes', whose masses depend strongly on the functional, and whose real carriers often hop as small polarons."}, "notes": ["A carrier's mass is the harmonic mean over directions.", "The distance to the next band is the least at one k-point, among the states within 0.1 eV of the edge.", "Spin–orbit coupling on its heavy atoms can change the masses markedly.", "The moments are held in their order, which a real crystal may have lost at 300 K. Another order, even of nearly the same energy, can halve or double a heavy mass.", "Values are capped at 50 mₑ. A heavier mass is only rough, and the interpolation's noise can make it far too light.", "The remaining notes are on the crystal's structure and ground state.", "Without a U, the gap in r²SCAN+rVV10 of a compound with moments on an open d shell can be several times too narrow.", "With spin–orbit coupling a gap in r²SCAN+rVV10 is usually too narrow, so it needn't be nearer the real one than the gap without.", "The magnetic orders were compared without spin–orbit coupling, which is strong on Os, and can change which is lowest.", "r²SCAN+rVV10 can choose the wrong magnetic order, or give one to a crystal that really has none."], "caution": "Some of these results are doubtful; see the notes after them.", "values": {"electron_mass_mₑ": 2.6, "electron_masses_by_direction_mₑ": {"at 6° from [101]": 1.3, "at 12° from [10−1]": 3.0, "along b": "over 50"}, "electron_density_of_states_mass_mₑ": 3.2, "effective_density_of_conduction_states_at_300_K_per_cm3": 1.4e+20, "distance_to_the_next_conduction_band_of_its_spin_eV": 0.0, "hole_mass_mₑ": 6.2, "hole_masses_by_direction_mₑ": {"at 3° from a": 3.8, "along b": 5.8, "at 3° from the normal to the ab plane": 19}, "hole_density_of_states_mass_mₑ": 9.5, "effective_density_of_valence_states_at_300_K_per_cm3": 7.4e+20, "distance_to_the_next_valence_band_of_its_spin_eV": 0.0}, "structure": {"cell": {"a": 10.134, "b": 8.699, "c": 11.292, "beta": 95.31}, "sites": [["K", "4e", 0, 0.5124, 0.25], ["Os", "4c", 0.25, 0.25, 0], ["Br", "8f", 0.0255, 0.1758, 0.9197], ["Br", "8f", 0.1846, 0.4763, 0.5088], ["Br", "8f", 0.1893, 0.2054, 0.2052]], "relaxed_in": "r²SCAN+rVV10", "starting_structure": "a calculated one from the Alexandria database"}, "ground_state": {"method": "r²SCAN+rVV10", "program": "dft", "energy_above_hull_meV_per_atom": 0, "magnetic_order": "antiferromagnetic"}, "notes_on_the_results": {"notes": ["Electrons: 1.26 mₑ at 6° from [101], 3.00 at 12° from [10−1] and 54 along b, with a harmonic mean of 2.62. Their density-of-states mass, with all bands and valleys, is 3.18 mₑ. At the edge's own wavevector, the next band of its spin lies 0.14 eV higher. Among the states within 0.1 eV of the edge, that vertical distance falls to zero.", "The gap of these bands, 0.86 eV, is well under HSE06's, 1.60, so their edges may be other states than the real ones, or have other shapes.", "The magnetic cell is twice as large as the crystal's primitive cell. That folds the bands, so the next band can be the same one, brought from another wavevector.", "The remaining notes are on the crystal's structure and ground state.", "The ground state's band edges weren't searched for again with spin–orbit coupling, so its gap with that may be too wide."]}, "run_times": {"this_property": ["r²SCAN+rVV10 single point with band energies, 8 runs (32 atoms, 48 k-points, spin-polarised): from 51 s (bands at 20 k-points) to 5.1 min (bands at 262 k-points) on 16 vCPUs, summing to 26 min.", "BoltzTraP2, band interpolation and Boltzmann transport (32 atoms, 40 bands, 440 irreducible k-points): 14 s on 4 vCPUs (AMD EPYC).", "Together these used 7.0 vCPU-hours."]}}